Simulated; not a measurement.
{"step": "CH3N(C)CHCN(CH)CH3* → CH3N(C)CHCN(C)CH3* + H*", "face": "Co(0001)", "about": "Part of a network of reactions for the thermal atomic layer deposition of Co on itself. The slab was cut from the crystal at rev-vdW-DF2's lattice (a = 2.478, c = 4.003 Å), and is 6.0 Å thick, with its lowest 50% of atoms held. It's a magnet in rev-vdW-DF2, with up to 1.7 μB on an atom, and the learned potentials that proposed its structures take no spin. In rev-vdW-DF2's tests of this slab with Cl, CO and an adatom, a finer k-mesh than the energies' moved an energy of adsorption by up to 0.02 eV (1.2%), a wider cell (where the site was the same) by 0.01 eV (0.7%), and more held layers by 0.02 eV (0.9%), where the percentages are of those energies' mean size. r²SCAN+rVV10 makes the clean slab a stronger magnet than rev-vdW-DF2 does (1.80 μB an atom against 1.67), and can stand apart on it: counted from CH₄ and H₂, it puts a C atom 0.67 eV higher, against at most 0.13 on the pure metals without spin.", "method": "Plane-wave PAW DFT in our DFT code. rev-vdW-DF2 made the structures and vibrations, from starts that learned potentials proposed, and r²SCAN+rVV10, optB88-vdW and RPBE are single points on those structures. optB88-vdW is close kin to rev-vdW-DF2, so their agreement shows little, and RPBE has no dispersion, so it binds large fragments too weakly. A star marks what is adsorbed. Each fragment is alone in its cell on a clean face, where a film that grows is crowded and rough. Energies are electronic, with no zero-point energy unless they say so. The slab is Co64, with its lowest 32 atoms held, in a cell of 0.85 nm² by 22.5 Å, with a dipole correction. Its k-mesh is 2×2 shifted for structures and 3×3 shifted for energies, which are extrapolated from a Gaussian smearing of 0.2 eV. Each energy had a search for lower electronic states. rev-vdW-DF2's also tested for a magnet, and the other methods have spin only where it found one. Wavenumbers are with the slab held still, so by the reduced mass the stretch of a bond to one of its atoms is too low, by up to about half where that atom is much the lighter. Reactants and products are each at their lowest found, and apart, from runs that aren't among those timed here. Atoms count as bonded within 1.22 times the sum of their covalent radii plus 0.1 Å, and hollows of different stacking aren't told apart.", "search": "The learned potential PET-MAD began 18 scans and 40 guesses with the bonds half made, and refined the lowest, which it also tried at 24 other places. Another learned potential climbed from 32 copies of the lowest tops. DFT tried 3 of the lowest paths, and a lower one may exist. Moves between sites and conformers are taken to be faster than the step. One calculator jumped between all these structures, which is the likely cause of any warning on its trajectory's energy.", "known_errors": ["Against 15 barriers of small molecules on Ru, Rh, Ir and NiAl, derived from measurements (three are those of functionals that match molecular beams, one of them RPBE), the mean absolute error was 0.41 eV (46% of the mean size) in rev-vdW-DF2, 0.50 (55%) in r²SCAN+rVV10, 0.35 (39%) in optB88-vdW and 0.16 (18%) in RPBE. On average rev-vdW-DF2 put the 7 from the gas 0.56 eV (77%) too low, the 5 splittings on the surface 0.29 eV (31%) too low and the 3 recombinations 0.28 eV (22%) too high. In rev-vdW-DF2, 29 differences between them of over 0.2 eV (0.87 on average) were 58% off, and 86% had the right sign. So rev-vdW-DF2 missed our pass mark (0.2 eV and 25%, with differences under 50% off and 85% right in sign). RPBE met it. Trends between faces are barely tested. No measured case had a halogen, a precursor or a large ligand, or was on Mo or a silicide.", "A random 162 steps were searched again on PET-MAD alone, about three times as hard and from another seed. In rev-vdW-DF2 its top was over 0.1 eV lower (about 14% of a typical barrier) in 24, and that much higher in 11. Only 10 of the lower ones were converged saddles that lead to the products, and those were at most 0.5 eV lower.", "As a test of the program alone, VASP made r²SCAN+rVV10 single points on the same structures for 1099 steps of smaller fragments without spin. Its barriers differed from our DFT code's by a mean 0.004 eV (0.6% of their mean size), and by at most 0.03."], "outcome": "The top is a saddle that was converged on DFT's forces, with a negative curvature along its mode. DFT relaxations from its two sides gave the structures before and after it. Those could stop at 0.05 eV/Å, so either may be a shelf and no true minimum.", "top_above_the_reactants_eV": {"rev-vdW-DF2": 0.26, "r²SCAN+rVV10": 0.51, "optB88-vdW": 0.3, "RPBE": 0.3, "range": "0.25 eV, 73% of their mean size (0.25 eV without RPBE)"}, "reaction_energy_eV": {"rev-vdW-DF2": -0.31, "r²SCAN+rVV10": -0.18, "optB88-vdW": -0.29, "RPBE": -0.29, "range": "0.13 eV, 49% of their mean size (0.13 eV without RPBE)", "signs": "agree"}, "rates": {"about": "By transition-state theory, at kT/h over the highest in free energy of the top and the two sides, with no tunnelling, diffusion or count of equivalent paths. Where two fragments meet, a constant is per site, and is to be multiplied by both coverages. The adsorbate's atoms vibrate harmonically on a rigid slab, with imaginary modes and those under 50 cm⁻¹ raised to that, which understates the entropy of what is loosely bound.", "°C": [200, 300, 400], "forward": {"rev-vdW-DF2_zero_point_change_to_the_top_eV": -0.13, "rev-vdW-DF2_prefactor_over_the_top_at_300_°C_per_s": "1.3e+13", "log10_rate_constant_per_s": {"rev-vdW-DF2": [11.6, 11.9, 12.2], "r²SCAN+rVV10": [9.0, 9.8, 10.3], "optB88-vdW": [11.2, 11.6, 11.9], "RPBE": [11.2, 11.6, 11.9], "range": [2.6, 2.1, 1.9], "range_without_RPBE": [2.6, 2.1, 1.9]}}, "backward": {"rev-vdW-DF2_zero_point_change_to_the_top_eV": -0.03, "rev-vdW-DF2_prefactor_over_the_top_at_300_°C_per_s": "1.2e+13", "log10_rate_constant_per_s": {"rev-vdW-DF2": [7.2, 8.3, 9.1], "r²SCAN+rVV10": [6.1, 7.3, 8.3], "optB88-vdW": [7.1, 8.2, 9.0], "RPBE": [7.0, 8.1, 8.9], "range": [1.1, 1.0, 0.8], "range_without_RPBE": [1.1, 1.0, 0.8]}}}, "in_rev-vdW-DF2": {"apart": {"CH3N(C)CHCN(CH)CH3*": "C to 3 Co (×2); C to 1 Co", "CH3N(C)CHCN(C)CH3*": "C to 3 Co (×2); C to 1 Co", "H*": "H to 3 Co"}, "along_the_path": {"before": {"eV_against_the_top_on_the_structures_mesh": -0.26, "parting_C11–H12_Å": 1.15, "bonded": "C to 3 Co (×2); C to 1 Co; H to 1 Co"}, "top": {"eV_against_the_top_on_the_structures_mesh": 0.0, "parting_C11–H12_Å": 1.59, "bonded": "C to 3 Co (×2); C to 1 Co; H to 1 Co"}, "after": {"eV_against_the_top_on_the_structures_mesh": -0.61, "parting_C11–H12_Å": 2.89, "bonded": "C to 3 Co (×2); C to 1 Co; H to 3 Co"}}, "at_the_top": {"bonds_to_the_slab_Å": {"C1–Co(s)": [1.87, 1.87, 1.88], "C9–Co(s)": [1.92], "C11–Co(s)": [1.8, 1.92, 1.93], "H12–Co(s)": [1.52]}, "own_bonds_Å": {"C1–N2": 1.37, "N2–C3": 1.46, "N2–C7": 1.38, "C7–C9": 1.38, "C9–N10": 1.4, "N10–C11": 1.38, "N10–C13": 1.46}, "bader_charge_e": -0.96, "bader_charges_e": {"C1": -0.04, "N2": -1.15, "C3": 0.34, "C7": 0.35, "C9": 0.21, "N10": -1.12, "C11": -0.01, "C13": 0.33}, "work_function_eV": {"clean": 5.21, "with_it": 3.43}, "d_band_centre_of_the_bonded_atoms_when_clean_eV": -1.39, "moment_of_the_cell_μB": {"clean": 106.89, "with_it": 102.76}, "largest_move_of_a_slab_atom_Å": 0.3, "wavenumbers_cm-1": "724i 46 56 100 118 138 165 236 239 290 312 326 332 361 409 434 482 500 626 652 681 700 904 999 1046 1051 1081 1091 1172 1195 1293 1307 1333 1389 1401 1423 1424 1442 1448 1487 1878 2927 2928 2983 2989 3031 3046 3084", "structure_Å": "C1 0.00 0.00 1.26; N2 0.00 0.08 2.62; C3 0.09 -1.08 3.50; H4 -0.64 -0.99 4.32; H5 -0.13 -1.97 2.91; H6 1.10 -1.16 3.92; C7 0.01 1.38 3.09; H8 0.01 1.54 4.17; C9 0.00 2.32 2.08; N10 0.00 3.69 2.34; C11 -0.02 4.44 1.19; H12 -0.03 5.96 1.65; C13 0.04 4.25 3.69; H14 0.05 5.34 3.62; H15 0.95 3.90 4.21; H16 -0.85 3.92 4.25; Co(s) 1.26 -0.62 0.03; Co(s) -0.01 1.61 0.29; Co(s) -1.28 -0.62 0.03; Co(s) -1.30 3.68 -0.02; Co(s) -0.01 5.89 0.13; Co(s) 1.27 3.69 -0.03"}}, "run_times": ["a search for a fragment's poses with the learned potential PET-MAD (80 atoms): 801 s on 16 vCPUs (AMD EPYC).", "a search for a step's saddles with the learned potential PET-MAD (80 atoms): 1,475 s on 16 vCPUs (Intel Xeon).", "rev-vdW-DF2 search for a saddle and its ends in our DFT code, with the learned potential PET-MAD choosing the steps, 2 runs (80 atoms): 404 to 1,138 s each on 16 vCPUs (AMD EPYC).", "rev-vdW-DF2 relaxation of a slab in our DFT code (64 atoms): 82 s on 16 vCPUs (Intel Xeon).", "rev-vdW-DF2 single point on a slab in our DFT code, with a search for lower electronic states, 3 runs (64 to 80 atoms): 138 to 294 s each on 16 vCPUs (AMD EPYC, Intel Xeon).", "r²SCAN+rVV10 single point on a slab in our DFT code, with a search for lower electronic states, 2 runs (64 to 80 atoms): 241 to 487 s each on 16 vCPUs (AMD EPYC, Intel Xeon).", "optB88-vdW single point on a slab in our DFT code, with a search for lower electronic states, 2 runs (64 to 80 atoms): 201 to 277 s each on 16 vCPUs (AMD EPYC, Intel Xeon).", "RPBE single point on a slab in our DFT code, with a search for lower electronic states, 2 runs (64 to 80 atoms): 124 to 163 s each on 16 vCPUs (AMD EPYC).", "searches for saddles and their ends with a learned potential, and not DFT (80 atoms): 32 s on one shared H100.", "rev-vdW-DF2 force constants of an adsorbate by finite differences in our DFT code, 3 runs (80 atoms): 639 to 1,517 s each on 16 vCPUs (AMD EPYC, Intel Xeon)."]}